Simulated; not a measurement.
{"material": "amorphous SiO₂/largely crystalline HfO₂ with an oxide layer of Nb, at 10.9×10¹⁴ cations/cm²", "family": "thinner and thicker dipole layers between amorphous silica and largely crystalline hafnia", "design": {"dopant": "Nb", "codopant": null, "share": 50, "cations": 12}, "added_cations_1e14_per_cm2": {"Nb": 10.88}, "method": "Learned potentials made this structure. NEP89 quenched the two films, and PET-MAD relaxed them, and then, with every mass set to 25 u, melted the middle of the stack at 5000 K, held it at 3200 K for 4.5 ps, cooled it to 1400 K in 9 ps and then to 100 K, and relaxed it. r²SCAN at 500 eV (PAW, Γ point, dipole correction) then relaxed it for up to 12 steps, towards 0.12 eV/Å. Atoms tagged 0 stayed where the potentials put them, and those tagged 2 moved as one body. The undoped stacks' and crystalline oxides' values were calculated beforehand in the DFT code, with the same PAW files. A threshold shift is the vacuum step of a blank, which is the same stack with a layer of HfO₂, less this stack's. The blank's layer has as many cations as this one. What HSE06 adds to the blank is taken from a blank with eight. No cell was tested for whether bonds still join the silica to the hafnia.", "check_against_measurements": "At this dose the method failed its check. With La, Al and Y, mean shifts from the blank were 0.37 V off, where predicting no shift gives 0.29, though the three came out in the measured order. From the stack with no layer, which wasn't the check's zero, they were 0.20 V off. The measured values were interpolated or scaled from other doses, and the other elements and quantities are unchecked at this one. No measured shift was compared for Nb.", "limits": "There is no silicon channel, gate metal or fixed charge, and the layer was put at the interface by hand. The potentials have no explicit long-range electrostatics. PET-MAD's energies favour large dipoles more than r²SCAN's do, so it probably exaggerates differences between layers. The slab's free faces can set its gap. The melt's height is fixed by an assumed volume for each oxide, which the added thickness mostly repeats.", "note": "This is one small glass. Its step scatters from glass to glass by 0.6 to 1.2 V, depending on the layer, so only the mean of many is a prediction. A state's shares are as the DFT code divides it among the atoms, and another division would give other shares.", "zero_of_the_shifts": "The blank only adds HfO₂ to HfO₂, which should shift nothing, yet its vacuum step lies 0.41 ± 0.05 V from that of the stack with no layer, for an unknown cause. So the zero of these shifts is unsure by about that much, and those from the blank were mostly more negative than the measured ones.", "threshold_shift_of_all_cells_V": {"mean": -0.447, "standard_error": 0.063, "cells": 127, "mean_from_the_stack_with_no_layer": -0.03}, "r2SCAN": {"vacuum_step_hafnia_less_silica_eV": -0.927, "slab_gap_eV": 2.871, "highest_filled_state_shares": {"Si": 0.0, "O": 0.95, "Hf": 0.05, "Nb": 0.01}, "lowest_empty_state_shares": {"Si": 0.0, "O": 0.29, "Hf": 0.01, "Nb": 0.7}, "threshold_shift_V": -0.798, "largest_force_left_eV_per_angstrom": 0.101, "dopants": {"Nb": {"effective_coordination_number": 5.18, "oxygen_bond_angstrom": 1.939, "share_of_its_oxygens_on_Si": 0.24, "share_of_its_oxygens_on_Hf": 0.51}}, "Si_O_Si_bridges": 42, "oxygens_on_one_Si": 12, "O_O_bonds": 0}, "structure_from_the_learned_potentials": {"cell_angstrom": [10.5, 10.5, 32.0], "elements": "Si Si O O O O Si Si O Si Si Si O O Si O O O O O Si Si Si O Si Si O O Si Si O Si O O O O O Si Si O O O O O O O O O O O Si O Si O O O Si O O O Si O O O O O O O O Si Si O O O O O O O O Hf Hf O Hf Hf O O Hf O O Hf Hf O O O Hf O O O O O O O Hf O O Hf Hf Hf Hf O O Hf Hf O O O Hf Hf O O O O O O Hf O O Hf Hf O O O O Hf O O Hf O O O Hf O Hf O Nb O O O O O O O Nb O Nb O O O Nb O O O Nb O O O Nb O O O Nb O Nb O O O Nb O Nb O Nb O O O O Nb", "tags": "010100010111011111010101011000001110111100011011101101011010000110011010122222112222222112211212121211111112222112212221112122121212211111221111111111111111111111111111111111111111111111", "positions_angstrom": [[0.085, 1.847, 6.559], [1.072, 8.215, 9.627], [5.733, 1.923, 9.221], [10.361, 7.858, 20.921], [9.48, 2.924, 5.928], [9.494, 8.159, 6.499], [8.336, 3.964, 6.554], [2.512, 9.47, 12.208], [6.788, 7.422, 6.269], [4.31, 4.696, 11.108], [6.85, 1.603, 10.346], [4.781, 7.997, 13.65], [6.843, 3.628, 5.98], [5.548, 5.542, 10.447], [5.817, 7.095, 10.889], [8.84, 6.454, 19.147], [0.45, 1.382, 15.67], [8.869, 5.646, 13.937], [8.656, 5.58, 6.45], [7.039, 0.937, 15.696], [0.212, 9.227, 6.85], [9.824, 4.463, 11.363], [4.4, 2.756, 8.826], [9.357, 3.428, 15.285], [8.275, 7.118, 6.931], [8.648, 6.983, 10.059], [1.73, 8.937, 10.919], [4.267, 8.167, 5.487], [3.259, 9.254, 6.238], [3.869, 7.798, 8.606], [1.657, 8.867, 6.126], [5.261, 3.991, 6.241], [6.371, 0.26, 11.182], [8.756, 5.491, 10.691], [9.962, 9.922, 19.356], [4.216, 2.88, 5.616], [7.063, 3.615, 13.927], [5.3, 0.168, 12.424], [8.644, 4.014, 13.987], [3.782, 3.498, 10.124], [1.594, 2.156, 6.01], [10.28, 0.24, 6.363], [2.362, 7.375, 9.034], [4.833, 7.987, 9.923], [3.132, 8.155, 13.096], [8.092, 7.309, 8.551], [8.327, 1.575, 9.676], [6.306, 3.537, 17.765], [6.866, 2.81, 11.425], [3.715, 9.208, 7.808], [6.055, 3.015, 12.813], [7.365, 7.602, 10.859], [5.203, 6.975, 6.166], [9.294, 3.531, 12.576], [8.313, 3.641, 8.135], [0.503, 7.353, 13.545], [0.238, 9.469, 18.023], [0.012, 2.103, 8.16], [10.207, 7.489, 10.163], [4.516, 6.73, 7.606], [3.172, 1.799, 6.287], [5.078, 5.465, 5.541], [3.427, 1.845, 7.898], [0.667, 5.203, 11.872], [10.174, 3.47, 10.159], [3.462, 0.288, 5.73], [4.916, 3.97, 7.853], [5.417, 7.127, 12.461], [4.829, 4.003, 12.482], [9.313, 2.744, 9.028], [10.243, 6.277, 14.528], [0.502, 9.185, 8.468], [5.295, 8.762, 17.523], [4.153, 4.512, 24.7], [1.677, 2.757, 26.458], [4.486, 6.262, 26.511], [9.736, 2.754, 26.512], [1.677, 6.259, 26.458], [2.743, 8.055, 20.966], [1.369, 7.948, 22.419], [3.043, 9.759, 24.984], [6.926, 9.76, 26.456], [5.631, 8.008, 26.086], [0.379, 4.504, 26.087], [4.153, 1.01, 24.701], [1.626, 8.009, 24.499], [0.378, 8.005, 26.086], [5.4, 9.821, 22.734], [2.558, 0.969, 21.038], [0.382, 1.005, 26.087], [8.294, 9.758, 24.984], [3.666, 2.968, 19.13], [2.78, 6.244, 22.822], [9.406, 1.006, 24.7], [2.856, 4.593, 18.531], [6.876, 8.005, 24.499], [5.218, 0.908, 20.78], [1.677, 9.757, 26.458], [2.642, 9.729, 22.93], [6.927, 6.26, 26.459], [7.413, 5.252, 20.641], [3.022, 7.96, 17.022], [6.514, 4.433, 22.367], [7.983, 8.016, 21.039], [2.402, 4.944, 20.597], [4.038, 6.361, 21.039], [1.381, 4.602, 22.334], [3.042, 6.261, 24.985], [5.628, 1.008, 26.087], [4.485, 9.758, 26.511], [6.924, 2.757, 26.456], [10.401, 2.982, 16.947], [3.841, 9.813, 21.291], [9.736, 6.256, 26.509], [1.626, 4.508, 24.501], [5.329, 8.314, 20.668], [8.292, 2.755, 24.986], [8.293, 6.256, 24.984], [4.483, 2.761, 26.513], [9.798, 9.648, 16.706], [5.473, 2.639, 22.583], [7.539, 0.02, 20.637], [9.403, 4.504, 24.701], [7.943, 2.783, 22.676], [3.043, 2.76, 24.984], [6.876, 1.007, 24.5], [0.318, 2.884, 22.308], [5.628, 4.509, 26.088], [6.116, 9.802, 19.271], [6.873, 4.51, 24.502], [8.062, 6.173, 22.86], [1.626, 1.01, 24.5], [9.404, 8.007, 24.697], [6.524, 8.15, 22.437], [0.987, 5.188, 14.557], [10.099, 4.71, 20.852], [6.715, 1.014, 22.345], [2.768, 2.916, 22.767], [4.154, 8.01, 24.698], [9.736, 9.756, 26.511], [1.182, 1.032, 22.457], [0.179, 6.247, 22.688], [4.005, 2.596, 21.079], [8.057, 9.785, 22.901], [7.444, 4.738, 18.682], [4.93, 4.467, 21.033], [3.784, 10.417, 11.846], [9.097, 1.604, 17.591], [4.32, 0.992, 16.96], [4.968, 7.376, 15.124], [0.19, 9.674, 22.515], [3.956, 9.952, 19.176], [8.162, 0.133, 17.067], [8.048, 3.054, 19.744], [9.146, 6.339, 21.281], [4.772, 3.2, 15.473], [9.831, 6.817, 15.991], [3.701, 5.285, 16.7], [9.697, 2.785, 20.511], [9.877, 1.012, 21.27], [1.612, 10.287, 17.877], [4.045, 6.248, 18.952], [10.123, 6.37, 17.798], [1.425, 10.34, 13.036], [2.541, 2.547, 14.085], [8.961, 4.516, 17.592], [5.782, 2.008, 16.688], [6.41, 6.154, 17.742], [0.587, 7.898, 18.23], [3.322, 5.468, 14.028], [1.791, 0.908, 14.579], [3.122, 5.743, 11.447], [3.12, 4.018, 15.275], [2.894, 10.231, 15.418], [6.581, 0.946, 18.172], [7.675, 9.196, 18.164], [1.933, 6.125, 12.942], [5.479, 9.468, 13.507], [9.266, 9.591, 21.108], [0.922, 5.129, 18.022], [3.36, 9.741, 17.382], [2.002, 3.351, 16.686], [5.508, 6.402, 22.509], [0.323, 2.747, 19.079], [5.43, 1.566, 13.232], [4.805, 6.97, 17.083]]}, "structure_after_r2SCAN": {"cell_angstrom": [10.5, 10.5, 32.0], "elements": "Si Si O O O O Si Si O Si Si Si O O Si O O O O O Si Si Si O Si Si O O Si Si O Si O O O O O Si Si O O O O O O O O O O O Si O Si O O O Si O O O Si O O O O O O O O Si Si O O O O O O O O Hf Hf O Hf Hf O O Hf O O Hf Hf O O O Hf O O O O O O O Hf O O Hf Hf Hf Hf O O Hf Hf O O O Hf Hf O O O O O O Hf O O Hf Hf O O O O Hf O O Hf O O O Hf O Hf O Nb O O O O O O O Nb O Nb O O O Nb O O O Nb O O O Nb O O O Nb O Nb O O O Nb O Nb O Nb O O O O Nb", "tags": "010100010111011111010101011000001110111100011011101101011010000110011010122222112222222112211212121211111112222112212221112122121212211111221111111111111111111111111111111111111111111111", "positions_angstrom": [[0.085, 1.847, 6.559], [1.079, 8.236, 9.629], [5.733, 1.923, 9.221], [10.074, 8.475, 20.861], [9.48, 2.924, 5.928], [9.494, 8.159, 6.499], [8.336, 3.964, 6.554], [2.426, 9.711, 12.166], [6.788, 7.422, 6.269], [4.219, 4.813, 11.054], [6.836, 1.69, 10.376], [4.662, 8.215, 13.61], [6.843, 3.628, 5.98], [5.506, 5.642, 10.468], [5.796, 7.191, 10.903], [8.596, 6.993, 19.056], [0.267, 1.824, 15.59], [8.763, 5.924, 13.746], [8.656, 5.58, 6.45], [6.859, 1.462, 15.681], [0.212, 9.227, 6.85], [9.797, 4.503, 11.349], [4.4, 2.756, 8.826], [9.157, 3.862, 15.29], [8.275, 7.118, 6.931], [8.642, 7.018, 10.061], [1.714, 9.025, 10.896], [4.267, 8.167, 5.487], [3.259, 9.254, 6.238], [3.869, 7.798, 8.606], [1.657, 8.867, 6.126], [5.261, 3.991, 6.241], [6.357, 0.383, 11.251], [8.737, 5.517, 10.653], [9.687, 10.46, 19.272], [4.216, 2.88, 5.616], [6.936, 3.898, 13.841], [5.22, 0.361, 12.426], [8.507, 4.309, 13.915], [3.769, 3.56, 10.09], [1.594, 2.156, 6.01], [10.28, 0.24, 6.363], [2.362, 7.375, 9.034], [4.84, 8.061, 9.897], [3.038, 8.408, 13.068], [8.092, 7.309, 8.551], [8.318, 1.617, 9.724], [6.066, 4.063, 17.728], [6.781, 2.954, 11.39], [3.715, 9.208, 7.808], [5.95, 3.206, 12.765], [7.365, 7.642, 10.873], [5.203, 6.975, 6.166], [9.225, 3.659, 12.603], [8.313, 3.641, 8.135], [0.364, 7.596, 13.303], [-0.001, 9.952, 17.977], [0.012, 2.103, 8.16], [10.212, 7.51, 10.167], [4.516, 6.73, 7.606], [3.172, 1.799, 6.287], [5.078, 5.465, 5.541], [3.427, 1.845, 7.898], [0.637, 5.245, 11.854], [10.156, 3.476, 10.176], [3.462, 0.288, 5.73], [4.916, 3.97, 7.853], [5.348, 7.327, 12.457], [4.695, 4.156, 12.453], [9.313, 2.744, 9.028], [10.096, 6.616, 14.376], [0.502, 9.185, 8.468], [5.025, 9.276, 17.446], [3.837, 5.169, 24.642], [1.36, 3.413, 26.399], [4.169, 6.918, 26.453], [9.419, 3.411, 26.454], [1.36, 6.916, 26.4], [2.452, 8.694, 20.91], [1.076, 8.577, 22.361], [2.726, 10.415, 24.926], [6.609, 10.417, 26.398], [5.314, 8.664, 26.028], [0.063, 5.16, 26.029], [3.837, 1.666, 24.642], [1.309, 8.666, 24.441], [0.062, 8.662, 26.028], [5.115, 10.443, 22.664], [2.275, 1.602, 20.976], [0.065, 1.661, 26.029], [7.977, 10.414, 24.926], [3.426, 3.574, 19.087], [2.469, 6.883, 22.757], [9.089, 1.663, 24.641], [2.554, 5.156, 18.498], [6.559, 8.662, 24.441], [4.933, 1.551, 20.739], [1.36, 10.414, 26.399], [2.34, 10.383, 22.859], [6.611, 6.917, 26.401], [7.144, 5.848, 20.594], [2.772, 8.474, 16.913], [6.206, 5.07, 22.319], [7.686, 8.635, 20.931], [2.092, 5.564, 20.533], [3.743, 6.994, 20.996], [1.077, 5.226, 22.282], [2.726, 6.918, 24.927], [5.312, 1.664, 26.029], [4.168, 10.414, 26.453], [6.607, 3.414, 26.398], [10.212, 3.448, 16.916], [3.567, 10.451, 21.223], [9.42, 6.912, 26.451], [1.309, 5.165, 24.443], [5.044, 8.899, 20.632], [7.976, 3.412, 24.927], [7.976, 6.912, 24.926], [4.166, 3.418, 26.454], [9.566, 10.129, 16.652], [5.177, 3.277, 22.54], [7.259, 0.624, 20.574], [9.087, 5.16, 24.642], [7.655, 3.423, 22.605], [2.726, 3.417, 24.926], [6.559, 1.664, 24.442], [0.018, 3.494, 22.264], [5.311, 5.166, 26.03], [5.888, 10.315, 19.21], [6.556, 5.166, 24.443], [7.758, 6.856, 22.79], [1.309, 1.667, 24.442], [9.087, 8.663, 24.639], [6.25, 8.766, 22.377], [0.864, 5.565, 14.526], [9.828, 5.321, 20.811], [6.419, 1.648, 22.278], [2.465, 3.563, 22.712], [3.838, 8.666, 24.64], [9.419, 10.412, 26.453], [0.903, 1.643, 22.398], [-0.133, 6.877, 22.63], [3.719, 3.221, 21.041], [7.769, 10.414, 22.832], [7.2, 5.282, 18.645], [4.634, 5.105, 20.989], [3.725, 10.62, 11.786], [8.929, 2.085, 17.592], [4.115, 1.506, 16.94], [4.799, 7.667, 15.112], [-0.111, 10.293, 22.466], [3.734, 10.524, 19.113], [7.961, 0.636, 17.035], [7.78, 3.625, 19.703], [8.861, 6.957, 21.21], [4.582, 3.661, 15.418], [9.618, 7.255, 15.785], [3.434, 5.763, 16.659], [9.439, 3.398, 20.468], [9.622, 1.615, 21.181], [1.381, 10.76, 17.84], [3.742, 6.83, 18.897], [9.831, 6.87, 17.639], [1.34, 10.637, 12.924], [2.327, 2.971, 14.044], [8.693, 5.034, 17.522], [5.583, 2.513, 16.678], [6.137, 6.671, 17.737], [0.314, 8.371, 18.148], [3.207, 5.796, 13.93], [1.565, 1.325, 14.451], [3.043, 5.894, 11.345], [2.915, 4.434, 15.269], [2.706, 10.751, 15.363], [6.396, 1.469, 18.147], [7.411, 9.681, 18.095], [1.826, 6.359, 12.815], [5.373, 9.677, 13.515], [8.987, 10.203, 21.047], [0.645, 5.646, 17.835], [3.136, 10.255, 17.314], [1.798, 3.775, 16.675], [5.202, 7.03, 22.47], [0.103, 3.365, 19.068], [5.338, 1.766, 13.22], [4.525, 7.46, 17.066]]}, "run_times": ["melt and quench of 2 cells with the learned potential PET-MAD, 64 runs (186 atoms): 3,165 to 6,610 s each on 4 vCPUs (AMD EPYC, Intel Xeon).", "r²SCAN relaxation, 128 runs (186 atoms): 113 to 1,153 s each on 16 vCPUs (AMD EPYC, Intel Xeon).", "HSE06 single point, 4 runs (186 atoms): 591 to 1,228 s each on 16 vCPUs (AMD EPYC, Intel Xeon)."]}